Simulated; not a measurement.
{"formula": "MgHg2S3", "space_group": "Cmc2_1", "property": "large polarons", "method": {"name": "r²SCAN+rVV10, by Fröhlich's model and Feynman's solution of it, from the band masses, the Born charges and the vibrations at Γ, with the response to a field in r²SCAN", "program": "dft", "known_error": "In our tests on six simple semiconductors and halides, the electrons' coupling lay within 20% of the value that follows from measurements in five (listed by Devreese, arXiv:cond-mat/0004497) and was half of it in CuCl (whose measured phonon we took from memory), and holes, edges of d or f bands and compounds of Pb, Bi or Po weren't tested."}, "notes": ["Spin–orbit coupling is left out. Where an edge is made of the levels of Hg, other than s levels, it can change that carrier's mass severalfold, and the other values change with the mass.", "Masses are in electron masses, at the polar phonons' energy from each band edge, and α is the Fröhlich coupling. The model leaves out short-range forces, which can trap a carrier whatever its α.", "The remaining notes are on the crystal's structure and ground state.", "Without spin–orbit coupling, a narrow gap in r²SCAN+rVV10 of a compound of Sb, Te, Hg or Tl can be too wide as well as too narrow."], "caution": "Some of these results are doubtful; see the notes after them.", "structure": {"cell": {"a": 12.297, "b": 7.113, "c": 6.719}, "sites": [["Mg", "4a", 0, 0.1656, 0], ["Hg", "8b", 0.1652, 0.3282, 0.4989], ["S", "4a", 0, 0.1514, 0.3625], ["S", "8b", 0.1608, 0.3306, 0.8799]], "relaxed_in": "r²SCAN+rVV10", "starting_structure": "a calculated one from the Alexandria database"}, "values": {"electron_frohlich_coupling": 0.754, "electron_polaron_binding_meV": 20, "electron_polaron_mass_m_e": 0.17, "hole_frohlich_coupling": 1.84, "hole_polaron_binding_meV": 51, "hole_polaron_mass_m_e": 1.5, "mean_longitudinal_polar_phonon_meV": 27}, "ground_state": {"method": "r²SCAN+rVV10", "program": "dft", "energy_above_hull_meV_per_atom": 53, "magnetic_order": "none"}, "notes_on_the_results": {"notes": ["ε∞ is 6.28 and ε₀ is 13.1, and 1/ε∞ − 1/ε₀, as a mean over directions, is 0.0828. The longitudinal polar modes that screen most lie between 11 and 47 meV. One mean stands for them only roughly.", "Electrons, at Γ: the conductivity mass is 0.15, and α uses ⟨√m⟩² = 0.15. Summed over the polar modes, α is 0.75, and with a mean phonon of 27 meV the length √(ħ/2mω) is 30.8 Å. The polaron is bound by 20.4 meV, and its mass is 0.17.", "Holes, at Γ: the conductivity mass is 0.97, and α uses ⟨√m⟩² = 0.88, over 2 bands. Summed over the polar modes, α is 1.84, and with a mean phonon of 27 meV the length √(ħ/2mω) is 12.7 Å. The polaron is bound by 50.5 meV, and its mass is 1.5. With the band's anisotropy, the coupling is taken to add to the polaron's mass as α = 2.21 would in a round band. The bands' mixing, which is left out, would make the polaron heavier. By direction and band, the masses run from about 0.15 to 1.9 or more, so one mass stands for them only roughly.", "With so narrow a calculated gap, ε∞ and a light band's mass can be far off, and the polarons' values with them."]}, "run_times": {"this_property": ["r²SCAN+rVV10 finite-difference Γ-point phonons with their ground state (12 atoms, 96 k-points): 2.5 min on 16 vCPUs (AMD EPYC).", "r²SCAN DFPT permittivity and Born charges with their ground state (12 atoms, 96 k-points, 384-point k-mesh for the density and further k-points of its own for the field's response): 2.3 min on 16 vCPUs (AMD EPYC).", "r²SCAN+rVV10 single point with band energies (12 atoms, 36 k-points, bands at 56 k-points): 12 s on 16 vCPUs (AMD EPYC).", "Together these used 80 vCPU-minutes."]}}